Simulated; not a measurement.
{"fragment": "TiNI3", "formula": "TiNI3", "face": "TiN(100)", "about": "Part of a network of reactions for the thermal atomic layer deposition of TiN on itself. The slab was cut from the crystal at rev-vdW-DF2's lattice (a = 4.230 Å), and is 6.4 Å thick, with its lowest 50% of atoms held and N and Ti outermost. In rev-vdW-DF2 it had the lowest surface energy of 6 endings with the film's own formula, of 6 low-index faces that aren't polar, each in its smallest cell. In rev-vdW-DF2's tests of this slab with Cl, CO and an adatom, a finer k-mesh than the energies' moved an energy of adsorption by up to 0.03 eV (1.4%), a wider cell (where the site was the same) by 0.010 eV (0.5%), and more held layers by 0.12 eV (6.2%), where the percentages are of those energies' mean size. Its low work function can bring the program's warning of density in the vacuum, but 7.5 Å more vacuum moved the energies of NH₃, NH₂ and Br by under 0.001 eV (0.1% of their binding). Vibrations are taken on a rigid slab, so by the reduced mass the stretch of a bond to one of its N, other than H's, can be a quarter or more too low.", "method": "Plane-wave PAW DFT. rev-vdW-DF2 made the structures and vibrations, from starts that learned potentials proposed, and r²SCAN+rVV10, optB88-vdW and RPBE are single points on those structures. optB88-vdW is close kin to rev-vdW-DF2, so their agreement shows little, and RPBE has no dispersion, so it binds large fragments too weakly. A star marks what is adsorbed. Each fragment is alone in its cell on a clean face, where a film that grows is crowded and rough. Energies are electronic, with no zero-point energy unless they say so. The slab is Ti48N48, with its lowest 48 atoms held, in a cell of 1.07 nm² by 25 Å, with a dipole correction. Its k-mesh is 2×2 shifted for structures and 3×3 for energies, which are extrapolated from a Gaussian smearing of 0.2 eV. Each energy had a search for lower electronic states. rev-vdW-DF2's also tested for a magnet, and the other methods have spin only where it found one. Free molecules and solids were relaxed in rev-vdW-DF2 too, in cells and meshes of their own, and each method has one cutoff for them and the slab. Atoms count as bonded within 1.22 times the sum of their covalent radii plus 0.1 Å, and hollows of different stacking aren't told apart. Wavenumbers are with the slab held still, so by the reduced mass the stretch of a bond to one of its atoms is too low, by up to about half where that atom is much the lighter.", "search": "The learned potential PET-MAD relaxed 112 starts, which were made by docking it at random sites. It then tried 96 changes to the lowest. Another learned potential relaxed 144 more starts. DFT relaxed 2 of the proposed structures.", "known_errors": ["Against 9 binding energies of H, O and small molecules on Ru, Rh and Ir, derived from measurements, the mean absolute error was 0.33 eV (29% of the mean size) in rev-vdW-DF2, 0.49 (43%) in r²SCAN+rVV10, 0.33 (29%) in optB88-vdW and 0.29 (25%) in RPBE. In rev-vdW-DF2, all of them were too strong. RPBE's error is mostly that of NH₃ and two alkanes, which it binds too weakly or not at all. In rev-vdW-DF2, 7 differences between them of over 0.2 eV (0.61 on average) were 25% off, and 100% had the right sign. So rev-vdW-DF2 missed our pass mark (0.2 eV and 25%, with differences under 50% off and 85% right in sign). Trends between faces are barely tested. No measured case had a halogen, a precursor or a large ligand, or was on Mo or a compound.", "In all 26 whole reactions that were checked against tabulated enthalpies (of metal halides, carbonyls and RuO₄), all four methods put the way from the gaseous precursor to the film too far uphill, by a mean 1.6 to 1.9 eV a molecule (47% to 57% of the mean size). Their spread doesn't show this error, and how it's shared among the steps is unknown.", "A random 75 early fragments were searched again, about three times as hard and from another seed. In rev-vdW-DF2 that found a state over 0.1 eV lower (3% of a mean formation energy) in 6 of them, by at most 0.8 eV. The larger ones among them had had about 50 to 65 starts on PET-MAD, where later ones have 112."], "first_starts_that_became_something_else_on_PET-MAD": {"TiNI2* + I*": 7}, "formation_energy_eV": {"reaction": "Ti(solid) + 3 HI(g) + NH3(g) → TiNI3* + 3 H2(g)", "rev-vdW-DF2": -6.58, "r²SCAN+rVV10": -7.36, "optB88-vdW": -7.07, "RPBE": -4.71, "range": "2.65 eV, 41% of their mean size (0.78 eV without RPBE)", "signs": "agree"}, "in_rev-vdW-DF2": {"bonded": "Ti to 1 N and 4 Ti; I to 1 Ti (×3); N to 1 Ti", "bonds_to_the_slab_Å": {"Ti1–N(s)": [2.01], "Ti1–Ti(s)": [2.77, 3.11, 3.11, 3.25], "I2–Ti(s)": [2.91], "I3–Ti(s)": [2.91], "I4–Ti(s)": [2.89], "N5–Ti(s)": [1.84]}, "own_bonds_Å": {"Ti1–I2": 2.77, "Ti1–I3": 2.77, "Ti1–I4": 2.98, "Ti1–N5": 1.75}, "bader_charge_e": -1.13, "bader_charges_e": {"Ti1": 1.65, "I2": -0.53, "I3": -0.53, "I4": -0.59, "N5": -1.13}, "work_function_eV": {"clean": 3.17, "with_it": 4.76}, "d_band_centre_of_the_bonded_atoms_when_clean_eV": 0.79, "largest_move_of_a_slab_atom_Å": 0.38, "wavenumbers_cm-1": "32 44 55 72 74 85 89 98 113 201 237 272 303 611 782", "poses_and_their_eV_above_it_on_the_structures_mesh": [["Ti to 1 N and 4 Ti; I to 1 Ti (×3); N to 1 Ti", 0.0], ["Ti to 1 Ti; I to 1 Ti (×2); N to 1 Ti", 0.86]], "structure_Å": "Ti1 0.00 0.00 2.14; I2 -0.44 2.65 2.83; I3 0.63 -2.62 2.82; I4 2.85 0.58 2.82; N5 -1.72 -0.35 2.04; Ti(s) 0.64 -2.12 -0.04; Ti(s) -0.22 2.20 -0.04; Ti(s) 2.36 0.48 -0.03; Ti(s) -1.95 -0.39 0.22; N(s) 0.21 0.04 0.14"}, "run_times": ["a search for a fragment's poses with the learned potential PET-MAD (101 atoms): 581 s on 16 vCPUs (AMD EPYC).", "relaxations with a learned potential, and not DFT (101 atoms): 12 s on one shared H100.", "rev-vdW-DF2 relaxation of a slab, 3 runs (96 to 101 atoms): 72 to 367 s each on 16 vCPUs (AMD EPYC, Intel Xeon).", "rev-vdW-DF2 single point on a slab, with a search for lower electronic states, 3 runs (96 to 101 atoms): 53 to 447 s each on 16 vCPUs (AMD EPYC, Intel Xeon).", "r²SCAN+rVV10 single point on a slab, with a search for lower electronic states, 2 runs (96 to 101 atoms): 141 to 181 s each on 16 vCPUs (AMD EPYC).", "optB88-vdW single point on a slab, with a search for lower electronic states, 2 runs (96 to 101 atoms): 53 to 233 s each on 16 vCPUs (AMD EPYC, Intel Xeon).", "RPBE single point on a slab, with a search for lower electronic states, 2 runs (96 to 101 atoms): 71 to 125 s each on 16 vCPUs (AMD EPYC, Intel Xeon).", "rev-vdW-DF2 force constants of an adsorbate by finite differences in the DFT code (101 atoms): 358 s on 16 vCPUs (AMD EPYC)."]}